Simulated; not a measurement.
{"formula": "ZrCo3Al2", "space_group": "P4/mmm", "property": "magnetic ordering temperature, exchange couplings and magnons", "method": {"name": "r²SCAN linear response, with a classical Monte Carlo", "program": "The DFT code and UppASD 6.0.2"}, "notes": ["The spins are turned slightly, with all the electrons free to relax, and the energy is mapped on E = −Σ J e·e over pairs of unit vectors, so a positive J favours parallel spins.", "The Curie–Weiss temperature is much rougher than an ordering temperature, and can have the wrong sign where couplings compete.", "A coupling's neighbours are the number of such pairs that an atom of its first site has, on average.", "An element's sites are numbered as they come in the structure.", "The remaining notes are on the crystal's structure and ground state.", "r²SCAN puts the magnetic metals Cr, Fe and Co too low in energy beside many of their compounds, so one that has been made can seem unstable, most of all where that element is among its competing phases.", "r²SCAN can give a metal moments that are too large, or that the real one lacks, and can choose the wrong order."], "caution": "Some of these results are doubtful; see the notes after them.", "structure": {"cell": {"a": 2.955, "c": 9.05}, "sites": [["Zr", "1a", 0, 0, 0], ["Co", "1d", 0.5, 0.5, 0.5], ["Co", "2h", 0.5, 0.5, 0.1895], ["Al", "2g", 0, 0, 0.3458]], "relaxed_in": "r²SCAN", "starting_structure": "a guess, made by putting other elements into a known structure and scaling its cell"}, "values": {"neel_temperature_K": 308, "mean_field_temperature_K": 427, "curie_weiss_temperature_K": -32, "model_keeps_the_order": true, "magnon_bandwidth_meV": 469, "fastest_magnon_speed_km_per_s": 100, "mean_spins_with_what_they_induce_μB": {"Co1": 0.62, "Co2": 0.8}, "chief_couplings": [{"pair": "Co1–Co2", "distance_Å": 2.81, "neighbours": 2, "spins": "parallel", "J_meV": 0.6}, {"pair": "Co1–Co2", "distance_Å": 4.08, "neighbours": 8, "spins": "half opposed", "J_meV": -6.4}, {"pair": "Co1–Co1", "distance_Å": 2.95, "neighbours": 2, "spins": "opposed", "J_meV": -6.3}, {"pair": "Co1–Co1", "distance_Å": 2.95, "neighbours": 2, "spins": "parallel", "J_meV": 5.6}, {"pair": "Co1–Co1", "distance_Å": 4.18, "neighbours": 4, "spins": "opposed", "J_meV": -7.8}, {"pair": "Co1–Co1", "distance_Å": 5.91, "neighbours": 2, "spins": "parallel", "J_meV": 10.1}, {"pair": "Co1–Co1", "distance_Å": 5.91, "neighbours": 2, "spins": "parallel", "J_meV": -1.1}, {"pair": "Co2–Co2", "distance_Å": 2.95, "neighbours": 2, "spins": "parallel", "J_meV": 3.2}, {"pair": "Co2–Co2", "distance_Å": 2.95, "neighbours": 2, "spins": "opposed", "J_meV": -1.1}, {"pair": "Co2–Co2", "distance_Å": 3.43, "neighbours": 1, "spins": "parallel", "J_meV": 32.1}, {"pair": "Co2–Co2", "distance_Å": 4.18, "neighbours": 4, "spins": "opposed", "J_meV": -5.4}, {"pair": "Co2–Co2", "distance_Å": 5.91, "neighbours": 2, "spins": "parallel", "J_meV": 12.1}, {"pair": "Co2–Co2", "distance_Å": 5.91, "neighbours": 2, "spins": "parallel", "J_meV": 8.3}]}, "ground_state": {"method": "r²SCAN", "program": "dft", "energy_above_hull_meV_per_atom": 139, "magnetic_order": "antiferromagnetic"}, "notes_on_the_results": {"notes": ["In this calculation it is a metal.", "All of one atom's couplings add up to: Co1 +78.3, Co2 +108 meV. In such a sum each counts as positive where it favours this order. The model fades them out between 12 and 24 Å, and each sum is of the faded ones, though the chief couplings are given whole. Pairs that the crystal's symmetry relates have different couplings in this order, which no Heisenberg model on a rigid lattice would give. One cause may be that the order strains the cell, so that the pairs' lengths differ from those listed by up to 0.11 Å. The couplings are therefore averaged, and then add up to: Co1 +54.2, Co2 +112 meV. In the model, parallel spins lie 55 meV per spin above this order, with the structure held.", "In the model this order is stable against every small turn, so no spiral, canting or other order lies lower. That is for the averaged couplings. With those that were calculated, a small turn lowers this order's energy. But the DFT code, with all the couplings that its k-mesh gives and none faded out, warned that the order is unstable. So it is doubtful that the order holds, though the model keeps it.", "Moments this small change their size as they turn, which the model leaves out, so the temperatures may be wrong by a factor of two or more. Couplings that oppose this order cancel 38% of those that favour it. The Monte Carlo's figure is sensitive to errors in that share.", "The magnons are from linear spin-wave theory without anisotropy. The long waves' speed in the slowest direction couldn't be settled. The higher magnons would be broadened by the electrons' spin flips. The model holds these small moments at a fixed size, so its magnons may be far off.", "The response is on a k-mesh of 576 points, with a smearing of 0.1 eV.", "A metal's distant couplings converge slowly. In our test on 142 metals of up to 16 atoms, by the force theorem, a k-mesh 1.5 times as fine, with the couplings faded out by 36 Å, changed the mean-field temperature by a median 1%. It changed those stiffnesses and magnon speeds that we would give as values by a median 3%, and one in ten by over 14%, and it reversed the order's stability against small turns in 9 of the metals.", "The remaining notes are on the crystal's structure and ground state.", "In its magnetic order, a distortion strains the crystal by up to 1.8%, which is averaged out in the structure that is given."]}, "run_times": {"this_property": ["r²SCAN single point (12 atoms, 135 k-points, spin-polarised, light settings): 14 s on 4 vCPUs (Intel Xeon).", "r²SCAN single point with exchange couplings (12 atoms, 576 k-points, spin-polarised): 32 min on 8 vCPUs (Intel Xeon).", "UppASD, classical Heisenberg Monte Carlo temperature scan with the model's ground state and spin waves (6 spins and 6,586 couplings per cell, supercells of some thousands of spins): 9.8 min on 4 vCPUs (AMD EPYC).", "Together these used 4.9 vCPU-hours."]}}